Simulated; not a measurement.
{"formula": "CaMg14ZnO16", "space_group": "P4/mmm", "property": "effective masses", "method": {"name": "r²SCAN without spin–orbit coupling or phonons, as the bare bands' conductivity masses, averaged over each edge's carriers at 300 K", "program": "The DFT code and BoltzTraP2 26.3.1", "known_error": "In our tests against HSE06 with spin–orbit coupling, r²SCAN's mean masses were 8% off for the electrons of 12 semiconductors and 13% off for the holes of nine, which were mostly too light."}, "notes": ["A carrier's mass is the harmonic mean over directions.", "The distance to the next band is the least at one k-point, among the states within 0.1 eV of the edge.", "The calculated cell is nearly 16 copies of a smaller one. That folds the bands, so the next band can be the same one, brought from another wavevector.", "The remaining notes are on the crystal's structure and ground state.", "The gap in r²SCAN is typically 20 to 30% too narrow, by our tests."], "structure": {"cell": {"a": 8.498, "c": 4.274}, "sites": [["Ca", "1a", 0, 0, 0], ["Mg", "2f", 0, 0.5, 0], ["Mg", "4j", 0.2535, 0.2535, 0], ["Mg", "4m", 0.256, 0, 0.5], ["Mg", "4o", 0.2509, 0.5, 0.5], ["Zn", "1c", 0.5, 0.5, 0], ["O", "1b", 0, 0, 0.5], ["O", "1d", 0.5, 0.5, 0.5], ["O", "2e", 0, 0.5, 0.5], ["O", "4k", 0.2505, 0.2505, 0.5], ["O", "4l", 0.2636, 0, 0], ["O", "4n", 0.2497, 0.5, 0]], "relaxed_in": "r²SCAN", "starting_structure": "a calculated one from the Materials Project"}, "values": {"electron_mass_mₑ": 0.38, "electron_density_of_states_mass_mₑ": 0.38, "effective_density_of_conduction_states_at_300_K_per_cm3": 5.8e+18, "distance_to_the_next_conduction_band_eV": 2.24, "hole_mass_mₑ": 2.0, "hole_masses_by_direction_mₑ": {"in the ab plane": 14, "along c": 0.73}, "hole_density_of_states_mass_mₑ": 4.3, "effective_density_of_valence_states_at_300_K_per_cm3": 2.2e+20, "distance_to_the_next_valence_band_eV": 0.33}, "ground_state": {"method": "r²SCAN", "program": "dft", "energy_above_hull_meV_per_atom": 42, "magnetic_order": "none"}, "run_times": {"this_property": ["r²SCAN single point with band energies, 6 runs (32 atoms, 32 k-points): from 7 s (bands at 27 k-points) to 32 s (bands at 320 k-points) on 16 vCPUs (AMD EPYC), summing to 2.1 min.", "BoltzTraP2, band interpolation and Boltzmann transport (32 atoms, 3 bands, 322 irreducible k-points): 6 s on 4 vCPUs (AMD EPYC).", "Together these used 34 vCPU-minutes."]}}